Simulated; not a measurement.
{"formula": "FrCu(SO4)2", "space_group": "P-1", "property": "spin–orbit splittings at the band edges", "method": {"name": "r²SCAN with spin–orbit coupling", "program": "dft", "known_error": "In our tests on 11 semiconductors with no atom heavier than tellurium, r²SCAN's split-off energies were typically 5% under the measured ones (in Carrier and Wei, arXiv:cond-mat/0403409), while its gaps are usually too narrow, and its spin splittings have had only one test against measurement (Sakano et al., arXiv:1205.3005)."}, "notes": ["The bands, and so the gap, were made self-consistent with spin–orbit coupling, with no atom moved.", "The crystal has an inversion, which with time reversal keeps every level twofold, so no band's spins are split.", "Coordinates of k are in the reciprocal axes of the conventional cell.", "The remaining notes are on the crystal's structure and ground state.", "Nearly all the compounds of Fr from which the hull is built are copies of like elements' compounds, so a missing competing phase is likelier than usual.", "r²SCAN binds monovalent Cu in oxides too weakly against divalent Cu and the metal, by about 0.1 eV for each Cu atom in our test against measurement. So it makes Cu₂O unstable against CuO and Cu, though the real one is stable.", "In our tests on oxides and fluorides of Cu or Ag that is beyond divalent, the gap in r²SCAN was typically 45 to 65% narrower than HSE06's, which may itself be too wide."], "caution": "The crystal's structure or ground state is in some doubt; see the notes after the results.", "structure": {"cell": {"a": 4.334, "b": 5.189, "c": 9.344, "alpha": 71.11, "beta": 85.46, "gamma": 69.74}, "sites": [["Fr", "1a", 0, 0, 0], ["Cu", "1g", 0, 0.5, 0.5], ["S", "2i", 0.409, 0.6661, 0.6889], ["O", "2i", 0.1976, 0.7176, 0.5548], ["O", "2i", 0.2458, 0.5334, 0.3277], ["O", "2i", 0.3062, 0.5069, 0.8317], ["O", "2i", 0.5927, 0.0501, 0.3192]], "relaxed_in": "r²SCAN", "starting_structure": "a guess, made by putting other elements into another crystal's structure, with its cell estimated from like compounds, by learned potentials and a fit to DFT's volumes"}, "values": {"r²SCAN_gap_without_the_coupling_eV": 1.16, "r²SCAN_gap_with_the_coupling_eV": 1.15, "valence_top_at": "zone-boundary point k = (0, 0.5, 0)", "conduction_bottom_at": "Γ", "valence_spin_splitting_meV": 0, "valence_spin_splitting_coefficient_α_eV_Å": 0, "conduction_spin_splitting_meV": 0, "conduction_spin_splitting_coefficient_α_eV_Å": 0}, "ground_state": {"method": "r²SCAN", "program": "dft", "energy_above_hull_meV_per_atom": 31, "magnetic_order": "none"}, "notes_on_the_results": {"notes": ["Without the coupling, neither edge is a threefold level that lies clear of the other bands, so no split-off energy is given.", "The remaining notes are on the crystal's structure and ground state.", "The crystal's relaxation moved far from the starting structure."]}, "run_times": {"this_property": ["r²SCAN+SOC single point with band energies (12 atoms, 72 k-points, with a search for the band edges over many further k-points): 6.3 min on 16 vCPUs (Intel Xeon)."]}}